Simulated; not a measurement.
{"subject": "Segregation of Sn in place of Co to the coincidence interface of Si-terminated CoSi2(111) with β-Si3N4(0001)", "series": ["Guests in place of Co at the coincidence interface of Si-terminated CoSi2(111) with β-Si3N4(0001), in which the guest changes", "Sn in place of Co at the interfaces of CoSi2 (fluorite), in which the other material or the faces that meet changes"], "method": "Plane-wave PAW r²SCAN, at a cutoff of 510 eV, with no spin–orbit coupling, zero-point energy or entropy. The periodic cell has 116 sites and one guest for every 0.49 nm² of the interface, 7.5 Å from its images. Its size is fixed, and its second interface, whose atoms are held, is 15.3 Å away across the CoSi2. The learned potential PET-MAD proposed forms at the interface from 24 starts. r²SCAN relaxed 2 of those forms, mostly the likeliest to be lowest. The perfect crystal, in a cell of 96 sites, was searched likewise. Throughout, the perfect crystal included, the guest replaces one Co atom. It may prefer another sort of site, which isn't compared here. A guest beside a vacancy wasn't tried, and a large one may lie lower there. Nor was it tried on the sites of the Si3N4 or inside that, where it may lie lower. Relaxations ran to 0.015 eV/Å, looser than the program's default, on 6 k-points with a Gaussian smearing of 0.25 eV. Each energy is a single point on 42 k-points, at a smearing of 0.15 eV, with a search for lower electronic states, extrapolated to no smearing. In those the program solves a few k-points and interpolates to the rest, which isn't its default, and the search's trials take a coarser mesh. The other cells' meshes are about as dense. The other methods are such single points on r²SCAN's lowest structures, scaled to their own volume of CoSi2: PBEsol (480 eV, lengths × 0.9993) and RPBE (480 eV, lengths × 1.0144). Neighbours are an element's atoms up to 1.25 times as far as its nearest. A segregation energy is a form's energy less that of the guest's lowest form in the perfect crystal, so a negative one means that the interface binds it. Whether the guest would dissolve or precipitate isn't tested.", "known_errors": "In our tests on 6 cases at interfaces, twice the area moved the lowest segregation energy by 0.04 eV on average (8% of the mean size, and at most 0.11 eV), and the change in the work of separation by 0.07 eV on average (8% of the mean size, and at most 0.18 eV). Harder searches on other potentials found a form over 0.05 eV lower, in the bulk or at the interface, in none of 20 random cases, and on the faces in 4 of 20. None of those tests had a compound wire or SiO2. ", "lab_check": "Too few measurements could be compared to pass or fail our segregation energies at interfaces. Against the only one, a loosely measured enthalpy at Al's interface with Al₂O₃, r²SCAN bound the guest too weakly, by 57% of the measured size.", "clean_interface": {"method": "r²SCAN", "surface_cells_of_wire_and_partner": [4, 1], "angle_between_their_shortest_lattice_vectors_deg": 0.0, "wire_strain_percent": 0, "partner_principal_strains_percent": [-1.2, -1.2], "wire_thickness_A": 15.3, "partner_thickness_A": 11.9, "wire_atoms_in_a_full_layer": 12, "wire_atoms_added_at_the_interface": 0, "wires_outer_layers": [{"atoms": 12, "spacing_from_the_partners_first_layer_A": 2.38}], "pairs_across_the_interface": {"Co-N": {"shortest_A": 2.93}, "Co-Si": {"shortest_A": 2.3, "within_2.84_A": {"pairs_per_nm2": 6.1, "mean_A": 2.3}}, "Si-N": {"shortest_A": 1.77, "within_2.18_A": {"pairs_per_nm2": 8.2, "mean_A": 1.8}}, "Si-Si": {"shortest_A": 2.6, "within_2.66_A": {"pairs_per_nm2": 6.1, "mean_A": 2.6}}}, "a_layer_of_the_wire": "It has 3 planes, over which its values are means. The outermost plane is 1.64 Å from the partner's first layer.", "work_of_separation_J_m2": 3.08, "work_of_parting_one_layer_within_the_wire_J_m2": 3.13, "found_by": "learned potentials' searches over translations and the number of the wire's formula units, with the lowest forms relaxed in r²SCAN. The orientation and termination were chosen, and the interface was kept sharp."}, "doubts": ["Some of these results are doubtful; see the notes after them."], "in_the_perfect_crystal": [{"form": "in place of Co", "r²SCAN": {"site_without_the_guest": {"neighbours": "8 Si at a mean 2.30 Å", "Voronoi_volume_A3": 10.6}, "guest_to_neighbours_A": {"Si": [2.61, 2.61, 2.61, 2.61, 2.61, 2.61, 2.61, 2.61]}, "guest_Voronoi_volume_A3": 15.4, "largest_move_of_the_host_A": 0.31, "guest_Bader_charge_e": -0.31}}], "at_the_interface": [{"form": "in place of Co, 1.7 Å from the plane (the roomiest site)", "such_places_per_nm2": 2.04, "r²SCAN": {"site_without_the_guest": {"neighbours": "7 Si at a mean 2.32 Å", "Voronoi_volume_A3": 12.5}, "guest_off_that_site_A": 0.46, "guest_to_neighbours_A": {"Si": [2.55, 2.55, 2.55, 2.63, 2.63, 2.63, 2.79], "N": [3.28, 3.28, 3.28, 3.49], "Co": [3.42, 3.42, 3.42, 4.06, 4.06, 4.06, 4.12, 4.12, 4.12]}, "guest_Voronoi_volume_A3": 17.1, "largest_move_of_the_host_A": 0.33, "guest_Bader_charge_e": 0.03, "segregation_energy_eV": -1.61}}, {"form": "in place of Co, 1.1 Å from the plane (the tightest site)", "such_places_per_nm2": 6.13, "r²SCAN": {"site_without_the_guest": {"neighbours": "8 Si at a mean 2.31 Å and 2 N at a mean 3.04 Å", "Voronoi_volume_A3": 10.7}, "guest_off_that_site_A": 1.17, "guest_to_neighbours_A": {"Si": [2.47, 2.5, 2.56, 2.61], "Co": [2.55, 2.7], "N": [3.08, 3.25, 3.41, 3.58, 3.8]}, "guest_Voronoi_volume_A3": 17.3, "largest_move_of_the_host_A": 1.59, "guest_Bader_charge_e": 0.25, "segregation_energy_eV": -0.34}}], "lowest_form": {"segregation_energy_eV": {"r²SCAN": -1.61, "PBEsol": -1.62, "RPBE": -1.47}, "agreement": "The methods agree on the sign. In r²SCAN, PBEsol and RPBE the interface binds the guest. They span 0.15 eV, or 9% of the largest."}, "cohesion": {"method": "The cell is parted between its two materials by 13 Å of vacuum, with a dipole correction, and relaxed. The change in the work of separation is the guest's energy on the faces less that in its lowest form at the interface (Rice and Wang's measure), so a positive one strengthens it and a negative one embrittles it. This is ideal brittle parting, with no plasticity, and it matters only as far as the guest gathers there. r²SCAN relaxed 2 of the potential's forms on the faces. The two materials stay joined at the cell's second interface.", "lab_check": "This sort missed its lab check, of the sign of a guest's effect on adhesion. With the guest in the lowest form that counted on either face, r²SCAN (in some cases r²SCAN+rVV10) had the right sign in 12 of 13 cases where it lowers a measured adhesion, and in 6 of 11 where it raises one (3 of 11 before we found values on oxides' faces unsound, and stopped counting them). With the guest kept on the wire's face those were 9 of 13 and 9 of 11. Most of the measurements are loose, and a bare face can be far more reactive than a real one.", "doubts": ["Some of these results are doubtful; see the notes after them."], "with_the_guest_on_the_face_of_the_wire": {"form": "1.6 Å beyond the outermost plane of the face of CoSi2, with one Co site left empty 2.3 Å away", "r²SCAN": {"site_without_the_guest": {"neighbours": "7 Si at a mean 2.29 Å"}, "guest_off_that_site_A": 2.27, "guest_to_neighbours_A": {"Si": [2.73, 2.73, 2.73]}, "largest_move_of_the_host_A": 0.14, "guest_Bader_charge_e": 0.38, "change_in_work_function_eV": -0.55, "segregation_energy_eV": -2.96}, "change_in_work_of_separation_eV_per_guest": {"r²SCAN": -1.35, "PBEsol": -1.18, "RPBE": -1.37}, "at_this_coverage": {"r²SCAN": {"J_m2": -0.44, "percent_of_the_clean_work": -14.3}}, "agreement": "The methods agree on the sign. In r²SCAN, PBEsol and RPBE it lowers the work of this parting, which may not be the easiest. They span 0.19 eV, or 14% of the largest."}, "with_the_guest_on_the_face_of_the_other_material": "No form there counted, so there's no value, though that parting may be the easier one.", "notes_on_the_results": {"doubts": ["So its faces are metastable, and the value of a guest that disturbs them is unsure by up to about 0.8 eV."]}}, "structure": {"about": "The lowest form at the interface, relaxed in r²SCAN, in Å, from the guest outwards. The interface is normal to z.", "cell": [[7.517, 0.0, 0.0], [-3.759, 6.51, 0.0], [3.759, -2.17, 27.273]], "atoms": "Sn 0.00 0.00 0.00; Si -1.99 -1.50 0.54; Si -0.30 2.47 0.54; Si 2.29 -0.97 0.54; Si -1.88 1.37 -1.22; Si 2.13 0.94 -1.22; Si -0.25 -2.32 -1.22; Si 0.00 0.00 -2.79; N 2.44 -0.33 2.16; N -0.93 2.27 2.17; N -1.50 -1.95 2.17; Co -3.41 -0.01 -0.27; Co 1.72 -2.95 -0.27; Co 1.70 2.96 -0.27; N 0.00 0.00 3.49; Si 1.56 -0.69 3.57; Si -1.38 -1.00 3.57; Si -0.18 1.69 3.57; Co 1.93 1.01 -3.43; Co -1.84 1.17 -3.43; Co -0.09 -2.18 -3.43; Si -3.53 0.38 2.02; Si 2.10 2.87 2.02; Si 1.44 -3.25 2.02; Si -3.76 2.17 0.16; N 1.33 -2.39 3.53; N -2.73 0.04 3.53; N 1.40 2.35 3.53; Si 3.76 -2.17 -1.19; Si -3.65 -0.03 -2.69; Si -1.91 3.37 -2.69; Si 0.05 2.17 -4.25; Si -1.91 -1.04 -4.25; Si 1.85 -1.13 -4.25; N -3.76 2.17 2.02; Co 3.76 -2.17 -3.45; N -1.41 -1.95 5.00; N 2.40 -0.24 5.00; N -0.99 2.20 5.00; Si -3.76 2.17 -4.23; Si -3.56 0.47 4.98; Si 1.37 -3.32 4.98; Si 2.19 2.84 4.98; Si 1.88 1.07 -5.75; Si -1.88 1.09 -5.75; Si -0.01 -2.17 -5.75; N 0.00 0.00 6.44; N -3.76 2.17 4.97; Si -1.37 -1.03 6.46; Si 1.58 -0.67 6.46; Si -0.20 1.70 6.46; Co 0.00 2.16 -6.52; Co 1.87 -1.09 -6.52; Co -1.88 -1.08 -6.52; N -2.76 -0.01 6.44; N 1.39 -2.38 6.44; N 1.37 2.40 6.44; Si -5.72 3.17 -2.69; Si 3.75 -2.17 -5.76; Si -0.01 0.00 -7.27; Co -3.76 2.17 -6.51; Si -1.89 3.25 -7.27; Si -3.76 0.00 -7.27; N -1.39 -1.95 7.91; N 2.39 -0.23 7.91; N -0.99 2.18 7.91; Si 1.37 -3.31 7.89; Si 3.96 0.47 7.89; N -3.76 2.17 7.88; Si -1.86 -1.11 -8.80; Si -0.03 2.17 -8.80; Si 1.89 -1.06 -8.80; N 0.00 0.00 9.37; Si -1.38 -1.01 9.37; Si 1.57 -0.69 9.37; Si -0.19 1.70 9.37; Co 0.00 0.00 -9.57; N -2.77 -0.02 9.35; N 1.40 -2.39 9.35; N 1.37 2.41 9.35; Si -5.64 3.25 -7.27; Si -3.76 2.17 -8.80; Co -3.71 0.01 -9.57; Co -1.91 3.29 -9.57; Si 5.94 -3.66 7.89; Si -1.84 1.12 -10.33; Si 1.89 1.03 -10.34; Si -0.06 -2.15 -10.34; N -1.39 -1.92 10.83; N -0.97 2.17 10.83; N 2.36 -0.24 10.83; Si 3.76 -2.17 -10.24; Si 1.39 -3.36 10.79; Si 3.92 0.48 10.79; Co -5.66 3.21 -9.57; N -3.76 2.17 10.79; Si 0.00 0.00 -11.91; N 0.00 0.00 12.34; Si -3.59 0.01 -11.82; Si -1.97 3.40 -11.82; Si -1.49 -1.04 12.34; Si 1.65 -0.76 12.34; Si -0.16 1.81 12.34; N 1.42 -2.46 12.23; Co -0.27 -2.15 -12.67; Co -1.73 1.31 -12.67; Co 2.00 0.85 -12.67; Si 5.97 -3.63 10.79; N 4.68 0.01 12.23; Co 3.76 -2.17 -12.49; Si -5.72 3.11 -11.82; Si -1.98 -0.91 -13.43; Si 1.78 -1.26 -13.43; Si 0.20 2.17 -13.43; Si -3.76 2.17 -13.07; N 5.18 -4.05 12.23"}, "notes_on_the_results": {"doubts": ["This cell is only 7.5 Å wide, so its energies depend on the coverage. "]}, "run_times": ["relaxations with the learned potential PET-MAD, which propose the guest's sites, 3 runs (96 to 116 atoms): 66 to 181 s each on 16 vCPUs (AMD EPYC, Intel Xeon).", "r²SCAN relaxation, 12 runs (96 to 116 atoms): 70 to 1,076 s each on 8 vCPUs (AMD EPYC, Intel Xeon).", "r²SCAN single point, with a search for lower electronic states, in the DFT code, 5 runs (96 to 116 atoms): 477 to 968 s each on 8 vCPUs (AMD EPYC, Intel Xeon).", "PBEsol stresses of the perfect crystal, for its lattice, in the DFT code (3 atoms): 6 s on 16 vCPUs (AMD EPYC).", "PBEsol single point, with a search for lower electronic states, in the DFT code, 5 runs (96 to 116 atoms): 177 to 667 s each on 8 vCPUs (AMD EPYC, AMD EPYC 9755, Intel Xeon).", "RPBE stresses of the perfect crystal, for its lattice, in the DFT code (3 atoms): 6 s on 16 vCPUs (AMD EPYC).", "RPBE single point, with a search for lower electronic states, in the DFT code, 5 runs (96 to 116 atoms): 225 to 484 s each on 8 vCPUs (AMD EPYC, AMD EPYC 9755, Intel Xeon).", "r²SCAN single point, with a search for lower electronic states, in the DFT code (116 atoms): 40 s on one H200.", "r²SCAN single point, with a search for lower electronic states, in the DFT code (116 atoms): 1,071 s on 16 vCPUs (Intel Xeon).", "PBEsol single point, with a search for lower electronic states, in the DFT code (116 atoms): 23 s on one H200.", "RPBE single point, with a search for lower electronic states, in the DFT code (116 atoms): 22 s on one H200."]}